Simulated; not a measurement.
{"property": "segregation of a dopant, solute or vacancy to a planar fault", "host": "Ru", "host_structure": "fcc", "fault": "intrinsic stacking fault on (1 1 1)", "guest": "Y on a site of Ru", "series": ["Guests on sites of Ru at the intrinsic stacking fault on (1 1 1) in fcc Ru"], "definition": "A segregation energy is that of the cell with the guest at a site, less that with it at the reference, 12.0 Å from the fault's middle. A negative one means that the fault binds the guest.", "method": "r²SCAN in VASP 6.6.1, with plane waves and PAW, in a fixed periodic cell of 132 sites, in which the faults lie 24 Å apart and the guest 9.3 Å from its images. The learned potential PET-MAD, which knows no charge, relaxed 15 starts, with the guest or its neighbours pushed off each site. r²SCAN relaxed every atom, from each ideal site, with no shake to break a start's symmetry. It took the PAW files Ru and Y_sv, and our own optimiser moved the atoms. Any Bader charges are critic2's, on VASP's grid, and any moments are within the PAW spheres. The plane waves had a cutoff of 350 eV, with Gaussian smearing of 0.2 eV, and energies are taken to zero width. It was relaxed on 4×4×1 k-points, and its energy is on 7×7×2. Each final structure was run with and without spin, on the coarser mesh, and the lower state kept. PBEsol and RPBE repeated the main sites as single points on r²SCAN's structures, at 350 and 350 eV. The structures were scaled by 0.993 for PBEsol and 1.009 for RPBE, which brings the pure host to that functional's own volume. There is no spin–orbit coupling, and no vibration or temperature. Neighbours are listed out to 3.27 Å, or to 1.22 times the nearest one's distance if that is more. The clean fault's and the perfect crystal's values are from smaller cells, with their own meshes and cutoffs.", "known_errors": "No segregation energy has been checked directly. The changes that they imply in an intrinsic fault's energy missed their check against four measured alloys of Cu and Ag, with 5 to 10% of solute: all fell, as measured, but the median error was 75% (8 mJ/m²), and the three of Cu fell too far. Wider or longer cells, or denser k-meshes, moved the energies of ten substitutional solutes in nonmagnetic elemental metals by 0.005 eV (5%) on average, and at most by 0.02. Larger cells weren't tried in compounds. A search with three times the starts and no symmetry changed one of 13 cases drawn at random, none of them an interstitial, by over 0.01 eV. That was Ni in TiN, by 0.06, which can leave its site in several directions. A metal's expansion is an estimate, corrected by the finer mesh's stress and a guessed stiffness, and can differ by 0.05 Å from its relaxed structure's. Any checks and tests that are quoted were made in another program, our DFT code, on like cells. On six nonmagnetic solutes in metals, the two programs' segregation energies differed on average by 0.005 eV (6%) in r²SCAN, and 0.006 (9%) in PBEsol and RPBE.", "segregation_energy_on_the_site_nearest_the_fault's_middle_eV": {"r2SCAN": 0.89, "PBEsol": 0.8, "RPBE": 0.83}, "agreement": "The methods agree on the sign. They span 0.09, or 11% of their mean size.", "lowest_site_near_the_fault": {"height_ang": -5.43, "segregation_energy_eV": {"r2SCAN": -0.111, "PBEsol": -0.119, "RPBE": -0.104}}, "sites": [{"height_ang": -1.05, "segregation_energy_eV": {"r2SCAN": 0.89, "PBEsol": 0.8, "RPBE": 0.83}, "r2SCAN": {"without_the_guest": {"stacking": "hexagonal", "neighbours_ang": "3 Ru at 2.614, 3 Ru at 2.658, 6 Ru at 2.677"}, "neighbours_ang": "6 Ru at 2.751, 3 Ru at 2.758, 3 Ru at 2.776", "move_off_the_site_ang": 0.09, "bader_charge_e": 1.4, "segregation_on_the_coarser_mesh_eV": 0.892}}, {"height_ang": -3.22, "segregation_energy_eV": {"r2SCAN": 0.204, "PBEsol": 0.159, "RPBE": 0.185}, "r2SCAN": {"without_the_guest": {"stacking": "cubic", "neighbours_ang": "3 Ru at 2.658, 6 Ru at 2.677, 3 Ru at 2.696"}, "neighbours_ang": "3 Ru at 2.782, 6 Ru at 2.796, 3 Ru at 2.824", "move_off_the_site_ang": 0.1, "bader_charge_e": 1.5, "segregation_on_the_coarser_mesh_eV": 0.252}}, {"height_ang": -5.43, "segregation_energy_eV": {"r2SCAN": -0.111, "PBEsol": -0.119, "RPBE": -0.104}, "r2SCAN": {"without_the_guest": {"stacking": "cubic", "neighbours_ang": "3 Ru at 2.666, 6 Ru at 2.677, 3 Ru at 2.696"}, "neighbours_ang": "6 Ru at 2.800, 3 Ru at 2.819, 3 Ru at 2.839", "move_off_the_site_ang": 0.0, "bader_charge_e": 1.5, "segregation_on_the_coarser_mesh_eV": -0.077}}, {"height_ang": -9.79, "segregation_energy_eV": {"r2SCAN": -0.023}, "r2SCAN": {"without_the_guest": {"stacking": "cubic", "neighbours_ang": "9 Ru at 2.676, 3 Ru at 2.682"}, "neighbours_ang": "6 Ru at 2.804, 3 Ru at 2.829, 3 Ru at 2.834", "move_off_the_site_ang": 0.0, "bader_charge_e": 1.5, "segregation_on_the_coarser_mesh_eV": -0.001}}, {"height_ang": -11.97, "role": "the reference", "stands_at_eV": 0.0, "r2SCAN": {"without_the_guest": {"stacking": "cubic", "neighbours_ang": "12 Ru at 2.676"}, "neighbours_ang": "6 Ru at 2.801, 6 Ru at 2.830", "move_off_the_site_ang": 0.0, "bader_charge_e": 1.5}}], "change_in_the_fault's_energy_for_each_percent_of_those_sites_mJ_per_m2": {"about": "It's an estimate for dilute guests spread at random, with no segregation. One part sums the energies on the 6 atomic planes of Ru nearest the fault, and is uncertain by about 3.6, from the reference alone. The other is from the fault's own stress, as each per cent changes the lattice by +0.293%, taken as alike along all axes.", "r2SCAN": 30.0, "its_parts": {"from_the_sites": 50.8, "from_the_lattice": -20.8}}, "relaxation_volume_at_the_reference_from_the_cell's_pressure_r2SCAN_ang3": 11.9, "clean_fault_r2SCAN": {"energy_mJ_per_m2": -605, "expansion_along_the_normal_ang": -0.1, "volume_for_each_site_ang3": 13.51}, "perfect_crystal_r2SCAN": {"space_group": "Fm-3m (225)", "unstrained_cell_to_which_the_indices_refer": {"a_ang": 3.786, "b_ang": 3.786, "c_ang": 3.786, "alpha": 90.0, "beta": 90.0, "gamma": 90.0}, "bulk_modulus_at_fixed_shape_and_sites_GPa": 333}, "structures_r2SCAN": {"about": "The atoms are those nearest the guest, in Å from it, with z along the fault's normal.", "cell_ang": [[8.031, -4.637, 0.0], [0.0, 9.273, 0.0], [0.0, 0.0, 23.945]], "at_a_height_of_-1.05_ang": ["Y 0.000 0.000 0.000", "Ru 1.374 2.381 0.095", "Ru 2.749 -0.001 0.095", "Ru -1.375 -2.380 0.095", "Ru 1.375 -2.380 0.095", "Ru -2.749 -0.001 0.095", "Ru -1.374 2.381 0.095", "Ru 1.427 0.824 -2.212", "Ru 0.000 -1.647 -2.212", "Ru -1.427 0.824 -2.212", "Ru 1.371 0.791 2.280", "Ru 0.000 -1.583 2.280", "Ru -1.371 0.791 2.280", "Ru -2.650 -1.530 -2.056", "Ru 2.650 -1.530 -2.056", "Ru 0.000 3.060 -2.056", "Ru -2.663 -1.538 2.203", "Ru 2.663 -1.538 2.203", "Ru 0.000 3.075 2.203", "Ru 0.000 0.000 4.342", "Ru -1.333 -0.769 -4.303", "Ru 0.000 1.539 -4.303", "Ru 1.333 -0.769 -4.303", "Ru 1.321 -3.875 -2.087", "Ru -2.695 3.081 -2.087", "Ru 4.014 2.318 0.099", "Ru 0.000 -4.635 0.099", "Ru -4.014 2.318 0.099", "Ru 1.335 -3.874 2.222", "Ru -2.687 3.094 2.222"], "at_the_reference": ["Y 0.000 0.000 0.000", "Ru 1.400 2.426 0.000", "Ru 2.801 0.000 0.000", "Ru -1.400 -2.426 0.000", "Ru 1.400 -2.426 0.000", "Ru -2.801 0.000 0.000", "Ru -1.400 2.426 0.000", "Ru 1.411 0.815 -2.314", "Ru -1.411 -0.815 2.314", "Ru 1.411 -0.815 2.314", "Ru 0.000 -1.629 -2.314", "Ru 0.000 1.629 2.314", "Ru -1.411 0.815 -2.314", "Ru 2.629 1.518 2.152", "Ru -2.629 -1.518 -2.152", "Ru 0.000 -3.035 2.152", "Ru 2.629 -1.518 -2.152", "Ru -2.629 1.518 2.152", "Ru 0.000 3.035 -2.152", "Ru 4.015 2.318 0.000", "Ru 0.000 4.637 0.000", "Ru 4.015 -2.318 0.000", "Ru -4.005 -0.792 2.201", "Ru 2.688 3.073 -2.201", "Ru -2.688 -3.073 2.201", "Ru 4.005 0.792 -2.201", "Ru -1.317 -3.865 -2.201", "Ru 2.688 -3.073 2.201", "Ru 1.317 -3.865 -2.201", "Ru 4.005 -0.792 2.201"]}, "run_times": ["r²SCAN relaxation of the perfect crystal, in VASP (1 atoms): 294 s on 16 vCPUs (AMD EPYC).", "r²SCAN relaxation of a fault, with single points of it and of the perfect crystal, in VASP (11 atoms): 1,839 s on 32 vCPUs (AMD EPYC).", "a search of a guest's sites and forms on the learned potential PET-MAD (132 atoms): 65 s on 16 vCPUs (AMD EPYC).", "r²SCAN runs of the wide cell without a guest, in VASP, 2 runs (132 atoms): 3,231 to 8,462 s each on 32 vCPUs (AMD EPYC).", "r²SCAN relaxation and single point of a guest at one site, in VASP, 5 runs (132 atoms): 7,544 to 12,469 s each on 32 vCPUs (AMD EPYC).", "PBEsol search for the perfect crystal's volume, in VASP (1 atoms): 49 s on 16 vCPUs (AMD EPYC).", "PBEsol single points on r²SCAN's structures, in VASP, 4 runs (132 atoms): 3,020 to 3,961 s each on 32 vCPUs (AMD EPYC, Intel Xeon).", "RPBE search for the perfect crystal's volume, in VASP (1 atoms): 65 s on 16 vCPUs (AMD EPYC).", "RPBE single points on r²SCAN's structures, in VASP, 4 runs (132 atoms): 4,135 to 5,858 s each on 32 vCPUs (AMD EPYC)."]}